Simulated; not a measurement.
{"formula": "RuHBrCl6", "space_group": "C2", "property": "refractive index and optical absorption", "method": {"name": "r²SCAN+rVV10 by independent particles, moved to HSE06's gap, without excitons, local fields, phonons or spin–orbit coupling", "program": "dft", "known_error": "We have no test on magnets, and in our tests on 54 other crystals with direct gaps over 1.2 eV, it missed the refractive index measured below the gap by 3% on average."}, "notes": ["The onsets share the error of HSE06's gap. In our one test on a magnet of a 4d or 5d metal HSE06's gap was about 2 eV wider than the measured one, and in 44 magnetic insulators of 3d metals it missed by 0.7 eV on average.", "The remaining notes are on the crystal's structure and ground state.", "Without a U, the gap in r²SCAN+rVV10 of a compound with moments on an open d shell can be several times too narrow.", "r²SCAN+rVV10 can choose the wrong magnetic order, or give one to a crystal that really has none."], "caution": "Some of these results are doubtful; see the notes after them.", "values": {"refractive_index_at_long_wavelengths": 2.24, "electronic_permittivity": 5.02, "refractive_index_at_589_nm": 2.09, "refractive_index_at_589_nm_by_polarisation": {"at 21° from c": 1.89, "at 36° from b": 2.08, "at 42° from a": 2.29}, "birefringence_at_long_wavelengths": 0.618, "birefringence_at_589_nm": 0.396, "abbe_number": null, "onset_of_direct_absorption_at_1_per_μm_eV": 1.62, "onset_above_band_gap_eV": 0.02, "onset_of_direct_absorption_at_10_per_μm_eV": 1.62, "direct_absorption_at_589_nm_per_μm": 0.68, "efficiency_of_an_ideal_solar_cell_0.5_μm_thick_by_direct_absorption_percent": 27.3}, "structure": {"cell": {"a": 6.05, "b": 10.534, "c": 7.187, "beta": 91.69}, "sites": [["Ru", "2a", 0, 0, 0], ["H", "2a", 0, 0.4937, 0], ["Br", "2b", 0, 0.8404, 0.5], ["Cl", "4c", 0.1313, 0.1452, 0.8012], ["Cl", "4c", 0.1403, 0.8322, 0.8146], ["Cl", "4c", 0.16, 0.4923, 0.8322]], "relaxed_in": "r²SCAN+rVV10", "starting_structure": "a calculated one from the Alexandria database"}, "ground_state": {"method": "r²SCAN+rVV10", "program": "dft", "energy_above_hull_meV_per_atom": 43, "magnetic_order": "antiferromagnetic"}, "notes_on_the_results": {"notes": ["Every transition is moved up by 1.19 eV, which makes the least direct gap 1.62 eV, as in HSE06. That is also its band gap, to within 0.02 eV.", "The transition across r²SCAN+rVV10's least direct gap is weak: its Kane energy 2|p|²/m is 0.03 eV, as a mean over polarisations. No transition at that point up to 3.0 eV higher has a mean Kane energy of 1 eV. But absorption is strong just above that gap, so the transition across the least direct gap doesn't describe the edge.", "Some polarisation reaches 1 per μm at 1.62 eV, and each has done so by 2.15 eV. But they don't all reach it at once until 2.31 eV.", "Up to 9 eV, the mean ε₂, smoothed by 0.1 eV, has 5 peaks, of which the lowest in energy and the most prominent are 3.1 at 3.0 eV, 3.9 at 3.7 eV, 5.4 at 5.5 eV and 3.6 at 7.0 eV.", "Light of 589 nm lies above the direct gap, so the index there is the real part of a complex one, which we haven't tested and which can change fast with the wavelength. The mean index rises by 0.0208 from 656 to 486 nm, for an Abbe number of 53.3, which doesn't count, since the crystal absorbs at or near those wavelengths.", "Sunlight (AM1.5G) offers 25.3 mA/cm² above the band gap of 1.60 eV, of which a film 500 nm thick on a mirror, with no reflection at its front, absorbs 22.8. With only the radiative loss of a perfect absorber with that gap, a film's efficiency would be 27.3%. That is as uncertain as the absorption near the edge.", "The shift exceeds the gap that it corrects, so the strength of the absorption near the edge is uncertain. Where that absorption is strong, the index is uncertain too, even at long wavelengths. In a magnet one shift for all transitions is crude, and those within an ion's own shell, which colour many such crystals, are missing. Its magnetic order, with its orbitals, has less symmetry than the given structure, and so adds to any difference between polarisations. Domains, or warmth, would average that part out. Local fields would lower the index and the absorption most for light polarised perpendicular to its layers. In our tests on four layered semiconductors, that index less the one within the layers was 0.2 to 0.6 too high, so a large birefringence may be half the real one, and a small one many times too small or of the wrong sign.", "The remaining notes are on the crystal's structure and ground state.", "In its magnetic order, a distortion strains the crystal by up to 0.3% and shifts atoms by up to 0.08 Å, which is averaged out in the structure that is given.", "The ground state leaves out spin–orbit coupling, which is strong on Ru, and can change or remove the moments, and with them the order and any gap."]}, "run_times": {"this_property": ["HSE06 single point with band energies (18 atoms, 18 k-points, bands at 9 k-points, spin-polarised): 2.0 min on 16 vCPUs (Intel Xeon).", "r²SCAN+rVV10 single point with independent-particle optics (18 atoms, 90 k-points, 159 bands, k·p interpolation between the k-points, spin-polarised): 3.0 min on 16 vCPUs (Intel Xeon).", "r²SCAN+rVV10 single point with independent-particle optics (18 atoms, 90 k-points, 1 k-point for the optics, 33 empty bands, spin-polarised): 2.0 min on 16 vCPUs (Intel Xeon).", "Together these used 1.9 vCPU-hours."]}}